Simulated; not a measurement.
{"formula": "Sr2PtGe2", "space_group": "C2/m", "property": "relaxed structure and formation energy", "method": {"name": "r²SCAN", "program": "our DFT code", "known_error": "On alloys and other crystals with few anions or none in our tests, it missed measured formation enthalpies by 0.05 eV per atom and volumes by 1.5% on average. Its competing phases and elements may have used any of our builds. Put on one zero, their energies agreed within 0.13 meV per atom in nine of ten, but about one magnetic run in fifty ended in another state."}, "notes": ["A learned potential took the relaxation's first steps, and DFT finished it. No distortion of lower symmetry was looked for, except any that an order of spins or orbitals brings, so the crystal may be unstable against one.", "The values with spin–orbit coupling rest on a further run, with no atom moved. All the others leave it out. In our tests on six compounds, our DFT code and VASP differed by 0.01 eV per atom on average in the coupling's effect on the formation energy.", "The hull is built from a list of measured and predicted phases of these elements, in the same method. Most of those were relaxed by a learned potential and then loosely by DFT, which in a few left the potential's cell as it was.", "In our tests the cohesive energies of 22 transition metals missed by 0.4 eV per atom on average, and a compound carries its elements' errors in proportion.", "The states at the Fermi level are averaged over about 0.1 eV.", "A label such as Sr1 counts that element's sites, in the structure's order.", "The formation energy is relative to fcc Sr (ferromagnetic in r²SCAN, unlike the real metal; the moments lower that metal by about 8 meV per Sr atom), fcc Pt and diamond Ge.", "Our list of phases has no other structure of this formula, so none was compared."], "structure": {"cell": {"a": 11.617, "b": 4.389, "c": 11.212, "beta": 115.41}, "sites": [["Sr", "4i", 0.102, 0, 0.398], ["Sr", "4i", 0.2884, 0, 0.8514], ["Pt", "4i", 0.4415, 0, 0.1861], ["Ge", "4i", 0.0391, 0, 0.9133], ["Ge", "4i", 0.3943, 0, 0.3872]], "relaxed_in": "r²SCAN", "before_relaxation": {"source": "a calculated one from the Alexandria database", "space_group": "C2/m", "cell": {"a": 11.693, "b": 4.421, "c": 11.31, "beta": 115.78}, "sites": [["Sr", "4i", 0.1016, 0, 0.3976], ["Sr", "4i", 0.2889, 0, 0.8513], ["Pt", "4i", 0.4403, 0, 0.1864], ["Ge", "4i", 0.0395, 0, 0.9137], ["Ge", "4i", 0.393, 0, 0.3872]]}}, "values": {"formation_energy_eV_per_atom": -0.834, "energy_above_hull_meV_per_atom": 52, "cohesive_energy_eV_per_atom": 4.24, "band_gap_eV": 0.0, "states_at_fermi_level_per_eV_per_atom": 0.37, "unenhanced_sommerfeld_coefficient_mJ_per_K2_per_mol_of_atoms": 0.88, "density_g_per_cm3": 6.63, "volume_Å3_per_atom": 25.82, "magnetic_order": "none", "formation_energy_with_spin_orbit_eV_per_atom": -0.822, "band_gap_with_spin_orbit_eV": 0.0, "states_at_fermi_level_with_spin_orbit_per_eV_per_atom": 0.36, "dimensions_of_bonding": 3, "is_polar": false, "nearest_neighbours_Å": {"Ge–Ge": 2.47, "Pt–Ge": 2.51, "Sr–Ge": 3.16}, "neighbours": {"Sr1": "6 Ge at 3.16 to 3.45 Å, 2 Pt at 3.18 Å and 3 Sr (2 at 3.89 and 1 at 3.94 Å)", "Sr2": "7 Ge at 3.26 to 3.47 Å and 4 Pt (3 at 3.34 and 1 at 3.39 Å)", "Pt": "3 Ge (2 at 2.51 and 1 at 2.54 Å) and 6 Sr (2 at 3.18, 3 at 3.34 and 1 at 3.39 Å)", "Ge1": "1 Ge at 2.47 Å, 2 Pt at 2.51 Å and 6 Sr at 3.16 to 3.47 Å", "Ge2": "1 Pt at 2.54 Å, 1 Ge at 2.66 Å (Pt–Ge–Ge 112°) and 7 Sr at 3.22 to 3.45 Å"}, "lowest_mixture_of_other_formulas": [{"formula": "SrPtGe", "space_group": "P2_13", "share_of_atoms": 0.6, "formation_energy_eV_per_atom": -0.996, "structure_is_from": "the Materials Project"}, {"formula": "SrGe", "space_group": "Cmcm", "share_of_atoms": 0.4, "formation_energy_eV_per_atom": -0.721, "structure_is_from": "the Materials Project"}], "energy_above_that_mixture_meV_per_atom": 52}, "notes_on_the_results": {"notes": ["The relaxed crystal is itself among the listed phases, one from Alexandria.", "No moments survive from a start with parallel spins."]}, "run_times": {"relaxation_and_ground_state": ["The learned potential PET-MAD, first guess at the structure, which DFT may not use (10 atoms): 9 s on 4 vCPUs (AMD EPYC).", "Our DFT code, r²SCAN single point, 2 runs (10 atoms): 15 s (128 k-points, light settings) and 20 s (40 k-points, spin-polarised) on 4 vCPUs (AMD EPYC).", "Our DFT code, r²SCAN single point, 2 runs (10 atoms): 9 s (128 k-points, spin-polarised, light settings) and 15 s (400 k-points) on 16 vCPUs (AMD EPYC).", "Our DFT code, r²SCAN relaxation (10 atoms, 180 k-points, 6 steps): 24 s on 16 vCPUs (AMD EPYC).", "Our DFT code, r²SCAN single point with band energies (10 atoms, 200 k-points, bands at 278 k-points): 21 s on 16 vCPUs (AMD EPYC).", "Our DFT code, r²SCAN single point with density of states (10 atoms, 100 k-points, 800-point k-mesh for the density of states): 19 s on 16 vCPUs (AMD EPYC).", "Our DFT code, r²SCAN+SOC single point with density of states (10 atoms, 100 k-points, 800-point k-mesh for the density of states): 44 s on 16 vCPUs (AMD EPYC).", "Together these used 38 vCPU-minutes."]}}